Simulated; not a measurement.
{"formula": "ScPaCl6", "space_group": "C2/m", "property": "electric field gradients and quadrupole couplings", "method": {"name": "r²SCAN+rVV10", "program": "dft", "known_error": "In our tests on 74 crystals, none a known magnet or with a U, 83 quadrupole couplings lay typically 10% from the measured ones, but small ones can be far off, and in four salts with nearly degenerate d orbitals Fe's Mössbauer splittings were mostly 1.6 to 3 times too large."}, "notes": ["The gradients are for atoms at rest. Vzz is the tensor's principal value of largest size. A coupling is the size of eQVzz/h, for the isotope's tabulated quadrupole moment Q (Stone, IAEA, INDC(NDS)-0833, 2021). A site's number counts its element's sites in the structure's order.", "Spin–orbit coupling is left out, which can move the gradients at and beside Pa. In our tests it moved some heavy elements' by next to nothing, and Bi's in Bi₂Se₃ by over half.", "The gradients are those of the magnetic state, whose order, uneven filling of the orbitals or slight distortion can give a site a gradient or an asymmetry that the structure's symmetry forbids. Where it makes a site's atoms differ, the largest is given. An NQR line leaves out the hyperfine field of that order, which would split it.", "The remaining notes are on the crystal's structure and ground state.", "Few compounds of Pa have been made, so a missing competing phase is likelier than usual.", "A partly filled 5f shell has several states in r²SCAN, and a calculation can end in one that is up to 0.1 eV per atom above the lowest, with another gap and another ranking of the magnetic orders.", "r²SCAN puts the filled 5f levels of protactinium too high and the empty ones too low, so the real gap may be much wider than r²SCAN's, as it was by 1.5 to 2 eV in our tests of three dioxides.", "r²SCAN+rVV10 can choose the wrong magnetic order, or give one to a crystal that really has none."], "caution": "Some of these results are doubtful; see the notes after them.", "structure": {"cell": {"a": 6.478, "b": 11.006, "c": 6.453, "beta": 108.27}, "sites": [["Sc", "2a", 0, 0, 0], ["Pa", "2d", 0, 0.5, 0.5], ["Cl", "4i", 0.2487, 0, 0.7639], ["Cl", "8j", 0.2294, 0.1637, 0.2399]], "relaxed_in": "r²SCAN+rVV10", "starting_structure": "a calculated one from the Alexandria database"}, "values": {"sites": {"Sc": {"Vzz_1e21_V_per_m2": 4.03, "asymmetry": 0.24, "isotope": "45Sc", "quadrupole_coupling_size_MHz": 21.5, "highest_NQR_line_MHz": 4.57}, "Pa": {"Vzz_1e21_V_per_m2": null}, "Cl1": {"Vzz_1e21_V_per_m2": 8.28, "asymmetry": 0.03, "Vzz_axis": "along its bonds to Pa and Sc", "isotope": "35Cl", "quadrupole_coupling_size_MHz": 16.4, "highest_NQR_line_MHz": 8.18}, "Cl2": {"Vzz_1e21_V_per_m2": -4.04, "asymmetry": 0.61, "Vzz_axis": "at 89° to its shortest bond (to Sc)", "isotope": "35Cl", "quadrupole_coupling_size_MHz": 7.98, "highest_NQR_line_MHz": 4.23}}}, "ground_state": {"method": "r²SCAN+rVV10", "program": "dft", "energy_above_hull_meV_per_atom": 66, "magnetic_order": "antiferromagnetic"}, "notes_on_the_results": {"notes": ["In 10²¹ V/m², Vzz comes out as −19.3 (asymmetry 0.94) at Pa. That isn't given as a value, since the f shell may be partly filled, and this calculation can't be relied on for which of its orbitals are filled.", "By Löwdin's projections, Cl1's p orbital along the axis of Vzz holds 1.71 electrons, and the two across it 1.86 each on average; Cl2's p orbital along the axis of Vzz holds 1.84 electrons, and the two across it 1.76 each on average. These counts move charge from anions to cations, so they compare only between sites with like neighbours, and to about 0.03 electron. In our tests an imbalance of under 0.2 electron followed the gradient poorly.", "Where the asymmetry is near 1, Vzz's sign and axis say little.", "The remaining notes are on the crystal's structure and ground state.", "The ground state's moments on protactinium are the spins alone, without the orbital moments that spin–orbit coupling brings. The real moments on protactinium, and their order, may be quite different, or they may vanish."]}, "run_times": {"this_property": ["r²SCAN+rVV10 single point with electric field gradients (16 atoms, 96 k-points, spin-polarised): 32 s on 16 vCPUs (Intel Xeon).", "r²SCAN+rVV10 single point (16 atoms, 96 k-points, spin-polarised): 43 s on 16 vCPUs (Intel Xeon).", "Together these used 20 vCPU-minutes."]}}